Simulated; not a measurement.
{"formula": "KCrSnSe4", "space_group": "Pm", "property": "relaxed structure and formation energy", "method": {"name": "r²SCAN+rVV10", "program": "dft"}, "notes": ["A learned potential took the relaxation's first steps, and DFT finished it. No distortion of lower symmetry was looked for, except any that an order of spins or orbitals brings, so the crystal may be unstable against one.", "The values with spin–orbit coupling rest on a further run, with no atom moved and the spins started along c. All the others leave it out.", "The hull is built from a list of measured and predicted phases of these elements, in the same method. Most of those were relaxed by a learned potential and then loosely by DFT, which in a few left the potential's cell as it was.", "In our tests the cohesive energies of 22 transition metals missed by 0.4 eV per atom on average, and a compound carries its elements' errors in proportion.", "A label such as Se1 counts that element's sites, in the structure's order.", "Our list of phases has no other structure of this formula, so none was compared.", "Its gap is called direct or indirect in the zone of the magnetic cell, which is twice as large as the crystal's primitive cell and folds its bands.", "Without a U, the gap in r²SCAN+rVV10 of a compound with moments on an open d shell can be several times too narrow.", "r²SCAN+rVV10 can choose the wrong magnetic order, or give one to a crystal that really has none."], "values": {"formation_energy_eV_per_atom": -0.872, "energy_above_hull_meV_per_atom": 0, "cohesive_energy_eV_per_atom": 3.58, "band_gap_eV": 0.76, "gap_is_direct": false, "least_direct_gap_eV": 1.18, "density_g_per_cm3": 4.52, "volume_Å3_per_atom": 27.59, "magnetic_order": "antiferromagnetic", "kind_of_order_is_decided_in_this_method": true, "net_moment_μB_per_formula_unit": 0.0, "formation_energy_with_spin_orbit_eV_per_atom": -0.869, "band_gap_with_spin_orbit_eV": 0.71, "dimensions_of_bonding": 3, "is_polar": true, "nearest_neighbours_Å": {"Cr–Se": 2.56, "Sn–Se": 2.67, "K–Se": 3.26}, "neighbours": {"K": "6 Se at 3.26 to 3.36 Å [distorted KSe₆ trigonal prism]", "Cr": "6 Se (2 at 2.56 and 4 at 2.57 Å) [CrSe₆ octahedron, angles 84 to 96°]", "Sn": "6 Se at 2.67 to 2.71 Å [SnSe₆ octahedron, angles 85 to 94°]", "Se1 and Se2": "1 Cr at 2.56 Å, 2 Sn at 2.70 to 2.71 Å and 1 K at 3.33 to 3.36 Å", "Se3 and Se4": "2 Cr at 2.57 Å, 1 Sn at 2.67 to 2.68 Å and 2 K at 3.26 to 3.27 Å"}, "shortest_distances_of_other_pairs_Å": {"Cr–Sn": 3.75, "K–K": 3.82, "Cr–Cr": 3.82, "Sn–Sn": 3.82, "K–Cr": 3.96}, "lowest_mixture_of_other_formulas": [{"formula": "K2Cr2SnSe6", "space_group": "C2/m", "share_of_atoms": 0.786, "formation_energy_eV_per_atom": -0.978, "structure_is_from": "Alexandria"}, {"formula": "SnSe2", "space_group": "P-3m1", "share_of_atoms": 0.214, "formation_energy_eV_per_atom": -0.443, "structure_is_from": "the Materials Project"}], "energy_above_that_mixture_meV_per_atom": -9}, "structure": {"cell": {"a": 6.489, "b": 3.82, "c": 8.127, "beta": 106.55}, "sites": [["K", "1a", 0, 0, 0], ["Cr", "1a", 0.1403, 0, 0.5073], ["Sn", "1b", 0.6423, 0.5, 0.5049], ["Se", "1a", 0.5284, 0, 0.6984], ["Se", "1a", 0.7535, 0, 0.3114], ["Se", "1b", 0.0559, 0.5, 0.6895], ["Se", "1b", 0.2275, 0.5, 0.3257]], "relaxed_in": "r²SCAN+rVV10", "before_relaxation": {"source": "a calculated one, made by putting other elements into a structure from the Materials Project or the Crystallography Open Database and relaxing it with the learned potential PET-OMat", "space_group": "Pm", "cell": {"a": 6.583, "b": 3.865, "c": 8.256, "beta": 105.99}, "sites": [["K", "1a", 0, 0, 0], ["Cr", "1a", 0.1417, 0, 0.5089], ["Sn", "1b", 0.6428, 0.5, 0.5066], ["Se", "1a", 0.5231, 0, 0.6969], ["Se", "1a", 0.7637, 0, 0.3174], ["Se", "1b", 0.0567, 0.5, 0.6873], ["Se", "1b", 0.2281, 0.5, 0.3304]]}}, "notes_on_the_results": {"notes": ["Through its 6 Se, Cr shares edges with 2 Cr and 4 Sn. Through its 6 Se, Sn shares edges with 4 Cr and 2 Sn. That count leaves out K.", "The formation energy is relative to bcc K, antiferromagnetic bcc Cr, grey Sn and trigonal Se.", "The relaxed crystal is itself among the listed phases, one built by analogy with a form of KCrSnS₄."], "on_the_method": {"known_error": "On compounds with a large volume per atom in our tests, it missed measured formation enthalpies by 0.06 eV per atom and volumes by 1.7% on average. Its competing phases and elements may have used any of our builds. Put on one zero, their energies agreed within 0.13 meV per atom in nine of ten, but about one magnetic run in fifty ended in another state."}}, "run_times": {"relaxation_and_ground_state": ["r²SCAN+rVV10 single point, 6 runs (7 atoms): from 12 s (96 k-points, light settings) to 36 s (96 k-points, spin-polarised, light settings) on 4 vCPUs (Intel Xeon), summing to 2.1 min.", "r²SCAN+rVV10 single point, 11 runs (spin-polarised): from 7 s (14 atoms, 50 k-points, light settings) to 27 s (7 atoms, 256 k-points) on 16 vCPUs, summing to 3.0 min.", "r²SCAN+rVV10 relaxation, 2 runs (spin-polarised): 22 s (7 atoms, 200 k-points, 5 steps) and 58 s (14 atoms, 120 k-points, 4 steps) on 16 vCPUs.", "r²SCAN+rVV10 single point with band energies, 3 runs (14 atoms, spin-polarised): from 33 s (30 k-points, bands at 12 k-points) to 69 s (120 k-points, bands at 61 k-points) on 16 vCPUs, summing to 2.5 min.", "r²SCAN+rVV10+SOC single point with band energies (14 atoms, 30 k-points, bands at 12 k-points): 33 s on 16 vCPUs (AMD EPYC).", "Together these used 2.1 vCPU-hours."]}}